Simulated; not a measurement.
{"formula": "CsPF6", "space_group": "R-3m", "property": "effective masses", "method": {"name": "r²SCAN without spin–orbit coupling or phonons, as the bare bands' conductivity masses, averaged over each edge's carriers at 300 K", "program": "The DFT code and BoltzTraP2 26.3.1", "known_error": "We have no test on bands as narrow as its holes', whose masses depend strongly on the functional, and whose real carriers often hop as small polarons, while in our tests the electrons' masses of 12 semiconductors were 8% off HSE06's."}, "notes": ["A carrier's mass is the harmonic mean over directions.", "The distance to the next band is the least at one k-point, among the states within 0.1 eV of the edge.", "Spin–orbit coupling splits a degenerate valence top, and can make the holes' density-of-states mass lighter.", "Coordinates of k are in the reciprocal axes of the conventional cell.", "The remaining notes are on the crystal's structure and ground state.", "The gap of a halide in r²SCAN is typically 25 to 35% too narrow, by our tests."], "structure": {"cell": {"a": 5.619, "c": 14.787}, "sites": [["Cs", "3a", 0, 0, 0], ["P", "3b", 0, 0, 0.5], ["F", "18h", 0.1359, 0.8641, 0.4369]], "relaxed_in": "r²SCAN", "starting_structure": "a calculated one from the Materials Project"}, "values": {"electron_mass_mₑ": 0.58, "electron_density_of_states_mass_mₑ": 0.57, "effective_density_of_conduction_states_at_300_K_per_cm3": 1.1e+19, "conduction_bottom_at": "Γ", "distance_to_the_next_conduction_band_eV": 2.06, "hole_mass_mₑ": 12, "hole_masses_by_direction_mₑ": {"in the ab plane": 14, "along c": 8.8}, "hole_density_of_states_mass_mₑ": 16, "effective_density_of_valence_states_at_300_K_per_cm3": 1.7e+21, "valence_top_at": "zone-boundary point k = (0, 0, 1.5)", "distance_to_the_next_valence_band_eV": 0.0}, "ground_state": {"method": "r²SCAN", "program": "dft", "energy_above_hull_meV_per_atom": 0, "magnetic_order": "none"}, "notes_on_the_results": {"notes": ["Two bands meet at the valence top, to within 5 meV."]}, "run_times": {"this_property": ["r²SCAN single point with band energies, 3 runs (8 atoms, 4×4×4 k-mesh): from 9 s (bands at 58 k-points) to 18 s (bands at 172 k-points) on 4 vCPUs (Intel Xeon), summing to 41 s.", "r²SCAN single point with band energies, 2 runs (8 atoms, 4×4×4 k-mesh, bands at 320 k-points): 6 to 8 s each on 16 vCPUs.", "BoltzTraP2, band interpolation and Boltzmann transport (8 atoms, 4 bands, 239 irreducible k-points): 9 s on 4 vCPUs (AMD EPYC).", "Together these used 7.1 vCPU-minutes."]}}